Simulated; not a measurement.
{"formula": "BaNiO3", "space_group": "P6_3/mmc", "property": "point defect", "of": {"defect": "K on Ba's site"}, "method": {"name": "r²SCAN supercell at one k-point, searched from several starting structures in PBEsol, relaxed in VASP, given its energies by single points in our DFT code, corrected for its size, and set against HSE06's band edges", "program": "VASP 6.6.1 for the supercells' structures, with our DFT code for their energies, our DFT code for the band edges and the permittivity, and pydefect 0.10.1 for the correction", "known_error": "Twenty-four acceptors' levels were 0.26 eV from measured ones on average, and mostly too deep; formation energies were 0.5 eV off for Schottky and Frenkel pairs, nearly all in halides, and a like calculation of neutral oxygen vacancies was 0.8 eV off. All those tests but the oxygen vacancies' had VASP's energies for the supercells, and not our DFT code's. The cells weren't relaxed again in our DFT code, which would usually change the energies only slightly."}, "notes": ["Charges from +1 to −1 were calculated, in a supercell of 60 atoms whose images lie 9.6 Å apart. There, at one mean-value k-point, away from Γ, VASP relaxed seven defect structures with PBEsol, and then, with r²SCAN, the best at each charge that the defect held. A relaxation stops, often at its first step in the second functional, once it is predicted to gain under 4 meV more in the first or 8 meV in the second, and that gain is counted. One that runs out of steps may have up to 50 meV left. The size correction (after Kumagai and Oba) uses a static permittivity of 12 to 103 by axis.", "The remaining notes are on the crystal's structure and ground state.", "The gap in r²SCAN is typically 20 to 30% too narrow, by our tests."], "caution": "Some of these results are doubtful; see the notes after them.", "values": {"host_band_gap_eV": 3.25, "stable_charges": [1, -1], "further_charges_may_be_stable": true, "transition_levels": [{"charges": "+1/-1", "above_valence_band_eV": null, "below_conduction_band_eV": null}], "formation_energy_with_fermi_level_at_valence_band_top_eV": {"+1": null, "-1": 2.51}, "formation_energy_with_fermi_level_in_mid_gap_eV": 0.89, "growth_for_these_energies": {"favours_the_defect": "most", "chemical_potentials_from_elements_at_0_K_eV": {"K": -1.87, "Ba": -5.13}, "in_equilibrium_with": ["O₂ gas at 1000 K and 1 bar", "solid KNi₂O₄ from our own calculations", "solid K₄Ni₃O₆ from the Materials Project"]}}, "structure": {"cell": {"a": 5.65, "c": 4.779}, "sites": [["Ba", "2c", "1/3", "2/3", 0.25], ["Ni", "2a", 0, 0, 0], ["O", "6h", 0.8533, 0.7066, 0.25]], "relaxed_in": "r²SCAN", "starting_structure": "a measured one from the Crystallography Open Database"}, "ground_state": {"method": "r²SCAN", "program": "our DFT code", "energy_above_hull_meV_per_atom": 0, "magnetic_order": "none"}, "notes_on_the_results": {"notes": ["Aligned by the mean electrostatic potential, HSE06's valence-band top lies 1.19 eV below r²SCAN's, and its conduction-band bottom 0.45 eV above r²SCAN's, whose gap is 1.61 eV with the supercell's settings. Unless it is said below, a deep level stays put while those edges move, so its depth changes by that edge's shift.", "The formation energies and levels are from single points in our DFT code with r²SCAN, at the same k-point, on the structures that VASP relaxed: the perfect cell's and the defect's at charges of +1 and −1. The elements' energies are our DFT code's too, as the chemical potentials are. The structures, the spins, the orbitals that decide which states count and the trapped hole's binding are VASP's. So are r²SCAN's own gap and band edges above.", "The level (+1/−1) is where those two charges cross, but the charge 0 may be stable between them, since the search for a trapped hole found only one that has at most a quarter of its orbital on any one atom, and whose depth this method can't give. The charge of +1 may not be stable at all, since the state at a charge of 0 may lie lower.", "At a charge of −1, it has 12 O at 2.86 to 3.05 Å and 6 Ni at 3.49 Å, where Ba had 12 O at 2.83 to 3.01 Å and 6 Ni at 3.47 Å. At a charge of +1, it has 10 O at 2.60 to 2.95 Å, where Ba had 12 O at 2.83 to 3.01 Å (of which 2 O are now 3.39 Å away), and lies 0.4 Å off the site.", "These further numbers aren't settled. At a charge of 0 the search for a trapped hole found one that is bound by 0.28 eV, but only 19% of it lies on its leading atom. The distortion that traps the hole costs 0.59 eV, so that its light would peak at 2.38 eV.", "O₂ is taken as no richer than at 1000 K and 1 bar, and all else is at 0 K. With the Fermi level less than 0.74 eV below the conduction-band bottom its energy is below zero, so it would form until it had pushed the Fermi level back.", "The level (+1/−1) lies inside r²SCAN's own valence band, and would leave the gap if it moved with that edge to HSE06's. This K has no valence electron left to give once the defect's charge is −1, so at +1 the further holes are on the host's atoms, some of which may have formed a new bond. Only the nearest neighbours are listed, so longer bonds may be left out. The host's Ni may turn high-spin beside a defect, which wasn't sought, so lower states may have been missed. In such a compound of Ni, HSE06's gap may be too wide as well as too narrow, and the levels' depths err with it. The edges' error also passes into the formation energies of charged states, and of those with a shallow or localised carrier.", "With two or more holes, this defect may have a lower structure than the search found, since two O atoms can then bond, and not every pair was tried. So the values that this is likeliest to change aren't given, and the others are for the structures that were found."]}, "run_times": {"this_property": ["Our DFT code, r²SCAN single point, 4 runs: from 6 s (10 atoms, 80 k-points) to 39 s (60 atoms, 1 k-point, charged cell) on 4 vCPUs, summing to 98 s.", "Our DFT code, HSE06 single point with band energies (10 atoms, 80 k-points, bands at 2 k-points): 32 s on 16 vCPUs (AMD EPYC).", "Our DFT code, r²SCAN single point with band energies (10 atoms, 150 k-points, bands at 4 k-points): 6 s on 4 vCPUs (AMD EPYC).", "Our DFT code, r²SCAN DFPT Γ-point phonons, permittivity and Born charges with their ground state (10 atoms, 150 k-points, further k-points of its own for the field's response): 18 s on 16 vCPUs (AMD EPYC).", "Our DFT code, r²SCAN DFPT Γ-point phonons with their ground state (10 atoms, 576 k-points): 37 s on 16 vCPUs (AMD EPYC).", "pydefect, finite-size charge corrections, 16 runs: 2 to 3 s each on 4 vCPUs (AMD EPYC), summing to 43 s.", "Its runs, timed or not, include those on the perfect crystal, and any on an element, but not those behind its hull of competing phases."]}}